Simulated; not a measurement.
{"material": "TiGa₃ on AlN(000-1)", "family": "contacts to nitride semiconductors", "design": {"semiconductor": "AlN", "face": "(000-1)", "contact": "TiGa3"}, "name": "TiGa₃ on AlN(000-1)", "semiconductor": "AlN", "semiconductor_face": "(000-1)", "contact": "TiGa3", "contact_structure": "relaxed from COD 1533859", "contact_space_group": "I4/mmm", "spin": "none, so any magnetic order is left out", "terminating_element": null, "segregated_element": null, "method": "Periodic cells of alternating semiconductor and contact, each with two interfaces and its own orientation of the contact, which takes the strain. The learned potential PET-MAD chose each cell's endings and arrangement. Our DFT code then relaxed all but the semiconductor's middle in r²SCAN (PAW, 480 eV). A barrier joins r²SCAN's Fermi level to the bulk's HSE06 band edges through the electrostatic potential in that middle, with spin–orbit coupling in the valence edge. It is the named face's, and the interface energy is the mean of that face's and the opposite one's. The interface energy is against the bulk semiconductor and the strained contact, whose strain energy is the learned potential's, at the chemical potentials given, which are in the middle of any range that is left free, and against the pure element for any added atoms. That with no reservoir has each cell at the potentials that favour it least, of those that the two crystals allow. A relaxation has settled once its forces are under 0.12 eV/Å and the next step promises under 0.03 eV, or once they are under 0.35 eV/Å and two steps have gained under 0.03 eV.", "check_against_measurements": {"summary": "This method failed its comparison with measurements on such contacts. Against published electron barriers of 13 contacts on GaN and AlN, it was 1.16 eV off (root mean square), though studies of n-type and p-type layers differ by more than that among themselves. Within one study, the difference between two contacts was 1.00 eV off, which is worse than the 0.42 eV of predicting none. AlGaN₂, BN, most compounds and interface energies are unchecked. That comparison came before the search was made to favour stoichiometric faces, and a rerun of most of its cases was still worse than predicting none. The calculated gaps of GaN and AlN are 3.15 and 5.61 eV, against a measured 3.43 (Liu et al., MRS Proceedings) and 6.02 (Physical Review B 82, 075208, 2010). So these values are this method's, and aren't known to be a real contact's.", "properties": {}}, "notes": ["with one cell, the barrier is that of the arrangement found, and another search could give a different one", "on this polar face the barrier is rough, as the potential's slope in the semiconductor's middle is followed in a straight line to the face", "every interface is clean and at 0 K; the search lets the outer 3 to 4 Å of each crystal mix, which for a reactive metal can take up most or all of the contact, as that may be only 11 Å thick", "the search is short and can miss the lowest arrangement, and the barriers have no image lowering or band bending", "the k-mesh is shifted to leave out the zone's centre, so states at a band's very edge aren't sampled; a negative barrier means that the Fermi level lies in the band, and its size is rough", "VASP supplied the band edges' small steps from the k-mesh to the true extrema, and the spin–orbit shift", "in choosing the cells, any more or less N than a stoichiometric face has was priced at whichever end of the semiconductor's range of chemical potentials favours it least", "the search could add or remove outer atoms, so the element that meets the contact needn't be the one that usually ends this face"], "electron_barrier_eV": 2.06, "hole_barrier_eV": 3.55, "hse06_band_gap_eV": 5.61, "interface_energy_J_per_m2": 1.8, "interface_energy_with_no_reservoir_J_per_m2": 2.06, "values_are": "means over the cells", "cells_without_a_result": 0, "barrier_standard_error_eV": 0.27, "barrier_standard_error_is": "from the 0.27 eV by which such a contact's cells usually scatter", "chemical_potentials_against_the_elements_eV": {"Al": -1.63, "N": -1.63, "Ti": -0.8, "Ga": -0.27}, "cells": [{"contact_face": "(001)", "contact_strains_percent": [1.1, -2.7], "area_angstrom2": 41.8, "formula": "Al45Ga32N45Ti9", "electron_barrier_eV": 2.06, "hole_barrier_eV": 3.55, "interface_energy_J_per_m2": 1.8, "rough_electron_barrier_at_the_opposite_face_eV": 2.7, "k_mesh": [6, 4, 1], "largest_force_eV_per_angstrom": 0.038, "relaxation_settled": true, "thickest_mixed_layer_angstrom": 0.0, "contact_atoms": 41, "contact_atoms_over_3.6_angstrom_from_the_semiconductors": 30, "structure_from_the_learned_potential": {"lattice_angstrom": [[4.659, 2.69, 0.0], [-6.212, 5.38, 0.0], [3.24, -2.52, 38.038]], "species": ["Ga", "Ga", "Ga", "Ti", "Ti", "Ti", "Ga", "Ga", "Ga", "Ga", "Ga", "Ga", "Al", "Al", "Al", "Al", "Al", "N", "N", "N", "N", "N", "Al", "Al", "Al", "Al", "Al", "N", "N", "N", "N", "N", "Al", "Al", "Al", "Al", "Al", "N", "N", "N", "N", "N", "Al", "Al", "Al", "Al", "Al", "N", "N", "N", "N", "N", "Al", "Al", "Al", "Al", "Al", "N", "N", "N", "N", "N", "Al", "Al", "Al", "Al", "Al", "N", "N", "N", "N", "N", "Al", "Al", "Al", "Al", "Al", "N", "N", "N", "N", "N", "Al", "Al", "Al", "Al", "Al", "N", "N", "N", "N", "N", "Al", "Al", "Al", "Al", "Al", "N", "N", "N", "N", "N", "Ga", "Ga", "Ga", "Ga", "Ga", "Ti", "Ti", "Ti", "Ga", "Ga", "Ga", "Ga", "Ga", "Ga", "Ga", "Ga", "Ga", "Ti", "Ti", "Ti", "Ga", "Ga", "Ga", "Ga", "Ga", "Ga", "Ga", "Ga", "Ga"], "cartesian_positions_angstrom": [[-0.863, 4.642, -14.927], [-4.499, 5.534, -14.917], [2.741, 3.735, -14.889], [-3.189, 3.301, -15.036], [-2.171, 6.874, -15.017], [0.402, 2.39, -15.009], [-2.715, 5.09, -12.873], [-1.403, 2.844, -12.859], [-0.064, 0.592, -12.851], [-0.351, 6.408, -12.84], [2.245, 1.98, -12.827], [0.941, 4.212, -12.817], [0.007, 5.379, -10.263], [-3.104, 5.38, -10.256], [1.579, 2.695, -10.246], [0.008, 0.017, -10.253], [-1.548, 2.688, -10.242], [-1.554, 6.284, -9.677], [0.007, 3.582, -9.665], [-3.104, 3.584, -9.668], [-4.65, 6.275, -9.655], [3.113, 3.594, -9.645], [-1.554, 6.278, -7.748], [-3.108, 3.585, -7.743], [0.001, 3.585, -7.741], [1.554, 0.894, -7.74], [3.106, 3.587, -7.734], [-0.002, 5.379, -7.182], [-3.103, 5.378, -7.181], [-1.553, 2.692, -7.177], [-1.553, 8.068, -7.177], [1.552, 2.688, -7.176], [-3.105, 5.379, -5.264], [-1.553, 2.69, -5.262], [-0.0, 5.38, -5.265], [0.002, -0.002, -5.262], [1.553, 2.689, -5.261], [1.554, 0.896, -4.689], [-3.107, 3.586, -4.689], [-1.553, 6.274, -4.689], [3.107, 3.586, -4.69], [-0.0, 3.587, -4.689], [1.553, 0.897, -2.781], [-3.106, 3.586, -2.781], [-1.553, 6.276, -2.781], [3.106, 3.586, -2.781], [0.0, 3.586, -2.781], [-3.106, 5.38, -2.193], [-1.553, 2.69, -2.193], [0.0, 5.38, -2.193], [0.0, 0.0, -2.193], [1.553, 2.69, -2.193], [-3.106, 5.38, -0.294], [-1.553, 2.69, -0.294], [0.0, 5.38, -0.294], [0.0, 0.0, -0.294], [1.553, 2.69, -0.294], [1.553, 0.897, 0.294], [-3.106, 3.586, 0.294], [-1.553, 6.276, 0.294], [3.106, 3.586, 0.294], [0.0, 3.586, 0.294], [1.553, 0.897, 2.193], [-3.106, 3.586, 2.193], [-1.553, 6.276, 2.193], [3.106, 3.586, 2.193], [0.0, 3.586, 2.193], [-3.106, 5.38, 2.781], [-1.553, 2.69, 2.781], [0.0, 5.38, 2.781], [0.0, 0.0, 2.781], [1.553, 2.69, 2.781], [-3.104, 5.38, 4.671], [-1.552, 2.691, 4.672], [0.001, 5.38, 4.67], [0.001, 0.0, 4.67], [1.554, 2.69, 4.671], [1.554, 0.896, 5.28], [-3.107, 3.587, 5.281], [-1.552, 6.277, 5.283], [3.106, 3.586, 5.28], [0.001, 3.588, 5.284], [3.105, 3.587, 7.161], [-4.657, 6.275, 7.162], [-3.109, 3.586, 7.163], [0.001, 3.589, 7.168], [-1.553, 6.28, 7.165], [-1.555, 2.691, 7.778], [1.554, 2.686, 7.786], [-0.0, 0.006, 7.784], [-3.103, 5.378, 7.784], [-0.003, 5.383, 7.797], [-1.558, 2.69, 9.648], [1.569, 2.673, 9.66], [-3.101, 5.373, 9.657], [-0.001, 0.013, 9.66], [-0.006, 5.394, 9.675], [0.001, 3.576, 10.25], [3.099, 3.598, 10.27], [-4.647, 6.261, 10.281], [-1.562, 6.297, 10.283], [-3.102, 3.582, 10.28], [0.174, 3.589, 12.165], [-1.805, 6.441, 12.225], [-4.625, 6.016, 12.244], [3.083, 3.72, 12.244], [-3.063, 3.554, 12.254], [1.213, 4.42, 14.288], [0.001, 0.716, 14.31], [-2.668, 5.215, 14.307], [-1.149, 3.078, 14.36], [-0.29, 6.517, 14.43], [2.318, 2.102, 14.44], [0.57, 2.575, 16.5], [-3.056, 3.463, 16.504], [-2.072, 7.022, 16.504], [-0.738, 4.8, 16.507], [-4.404, 5.674, 16.503], [2.909, 3.926, 16.499], [-1.246, 3.018, 18.665], [-0.234, 6.591, 18.67], [2.365, 2.113, 18.669], [1.084, 4.361, 18.725], [-2.561, 5.247, 18.732], [0.037, 0.768, 18.721], [2.896, 3.923, 20.868], [-0.753, 4.798, 20.874], [-4.36, 5.704, 20.872], [-3.089, 3.456, 20.88], [-2.029, 7.051, 20.872], [0.569, 2.571, 20.867]]}, "structure_relaxed_in_r2scan": {"lattice_angstrom": [[4.659, 2.69, 0.0], [-6.212, 5.38, 0.0], [3.271, -2.568, 38.062]], "species": ["Ga", "Ga", "Ga", "Ti", "Ti", "Ti", "Ga", "Ga", "Ga", "Ga", "Ga", "Ga", "Al", "Al", "Al", "Al", "Al", "N", "N", "N", "N", "N", "Al", "Al", "Al", "Al", "Al", "N", "N", "N", "N", "N", "Al", "Al", "Al", "Al", "Al", "N", "N", "N", "N", "N", "Al", "Al", "Al", "Al", "Al", "N", "N", "N", "N", "N", "Al", "Al", "Al", "Al", "Al", "N", "N", "N", "N", "N", "Al", "Al", "Al", "Al", "Al", "N", "N", "N", "N", "N", "Al", "Al", "Al", "Al", "Al", "N", "N", "N", "N", "N", "Al", "Al", "Al", "Al", "Al", "N", "N", "N", "N", "N", "Al", "Al", "Al", "Al", "Al", "N", "N", "N", "N", "N", "Ga", "Ga", "Ga", "Ga", "Ga", "Ti", "Ti", "Ti", "Ga", "Ga", "Ga", "Ga", "Ga", "Ga", "Ga", "Ga", "Ga", "Ti", "Ti", "Ti", "Ga", "Ga", "Ga", "Ga", "Ga", "Ga", "Ga", "Ga", "Ga"], "cartesian_positions_angstrom": [[-0.873, 4.689, -14.931], [-4.531, 5.579, -14.9], [2.714, 3.766, -14.867], [-3.194, 3.356, -15.067], [-2.197, 6.904, -15.03], [0.366, 2.427, -15.024], [-2.722, 5.139, -12.854], [-1.416, 2.881, -12.847], [-0.097, 0.606, -12.808], [-0.328, 6.444, -12.867], [2.192, 2.025, -12.795], [0.933, 4.265, -12.823], [0.016, 5.382, -10.288], [-3.103, 5.369, -10.282], [1.586, 2.681, -10.272], [0.001, 0.029, -10.277], [-1.558, 2.684, -10.274], [-1.549, 6.284, -9.693], [0.008, 3.579, -9.684], [-3.104, 3.582, -9.656], [-4.647, 6.266, -9.651], [3.106, 3.594, -9.639], [-1.552, 6.276, -7.777], [-3.104, 3.583, -7.761], [0.003, 3.582, -7.77], [1.557, 0.891, -7.757], [3.106, 3.586, -7.752], [-0.001, 5.376, -7.178], [-3.099, 5.377, -7.171], [-1.549, 2.691, -7.167], [-1.551, 8.064, -7.169], [1.552, 2.687, -7.167], [-3.102, 5.378, -5.272], [-1.551, 2.69, -5.27], [-0.0, 5.378, -5.275], [0.002, -0.004, -5.271], [1.552, 2.688, -5.27], [1.555, 0.894, -4.679], [-3.106, 3.585, -4.68], [-1.551, 6.274, -4.678], [3.107, 3.585, -4.68], [0.001, 3.586, -4.678], [1.553, 0.897, -2.781], [-3.106, 3.586, -2.781], [-1.553, 6.276, -2.781], [3.106, 3.586, -2.781], [0.0, 3.586, -2.781], [-3.106, 5.38, -2.193], [-1.553, 2.69, -2.193], [0.0, 5.38, -2.193], [0.0, 0.0, -2.193], [1.553, 2.69, -2.193], [-3.106, 5.38, -0.294], [-1.553, 2.69, -0.294], [0.0, 5.38, -0.294], [0.0, 0.0, -0.294], [1.553, 2.69, -0.294], [1.553, 0.897, 0.294], [-3.106, 3.586, 0.294], [-1.553, 6.276, 0.294], [3.106, 3.586, 0.294], [0.0, 3.586, 0.294], [1.553, 0.897, 2.193], [-3.106, 3.586, 2.193], [-1.553, 6.276, 2.193], [3.106, 3.586, 2.193], [0.0, 3.586, 2.193], [-3.106, 5.38, 2.781], [-1.553, 2.69, 2.781], [0.0, 5.38, 2.781], [0.0, 0.0, 2.781], [1.553, 2.69, 2.781], [-3.106, 5.38, 4.679], [-1.553, 2.692, 4.681], [-0.001, 5.38, 4.678], [-0.001, 0.001, 4.679], [1.552, 2.691, 4.679], [1.553, 0.897, 5.269], [-3.109, 3.586, 5.273], [-1.552, 6.277, 5.272], [3.105, 3.588, 5.27], [0.001, 3.589, 5.276], [3.104, 3.588, 7.168], [-4.658, 6.276, 7.166], [-3.11, 3.586, 7.171], [0.001, 3.59, 7.176], [-1.553, 6.279, 7.17], [-1.554, 2.693, 7.755], [1.554, 2.685, 7.763], [-0.001, 0.005, 7.759], [-3.103, 5.379, 7.758], [-0.005, 5.384, 7.778], [-1.559, 2.693, 9.65], [1.565, 2.678, 9.664], [-3.1, 5.373, 9.656], [-0.005, 0.017, 9.657], [-0.005, 5.392, 9.688], [0.006, 3.578, 10.221], [3.096, 3.599, 10.225], [-4.646, 6.258, 10.24], [-1.568, 6.303, 10.249], [-3.103, 3.587, 10.238], [0.13, 3.508, 12.177], [-1.845, 6.486, 12.205], [-4.641, 5.935, 12.2], [3.093, 3.865, 12.205], [-2.981, 3.533, 12.234], [1.201, 4.409, 14.298], [0.014, 0.728, 14.248], [-2.647, 5.213, 14.277], [-1.158, 3.077, 14.397], [-0.27, 6.51, 14.268], [2.336, 2.114, 14.166], [0.6, 2.571, 16.502], [-3.066, 3.46, 16.514], [-2.06, 7.013, 16.477], [-0.718, 4.81, 16.532], [-4.39, 5.688, 16.482], [2.907, 3.891, 16.51], [-1.254, 3.008, 18.657], [-0.211, 6.59, 18.652], [2.374, 2.107, 18.648], [1.081, 4.348, 18.735], [-2.547, 5.249, 18.712], [0.045, 0.762, 18.696], [2.903, 3.906, 20.852], [-0.745, 4.796, 20.866], [-4.357, 5.696, 20.848], [-3.076, 3.447, 20.865], [-2.021, 7.044, 20.851], [0.57, 2.561, 20.85]]}}], "notes_on_the_results": {"notes": ["the search could add or remove atoms at the chemical potentials given, as if from a reservoir, and the interface energy includes what that gained; had the two crystals been their only source, with pure elements left over, the same cells would give 2.06 J/m², or less if those elements reacted in turn"]}, "run_times": ["structure search with the learned potential PET-MAD, 2 runs (71 to 131 atoms): 243 to 548 s each on 16 vCPUs (AMD EPYC, Intel Xeon).", "r²SCAN relaxation in our DFT code (131 atoms): 132 s on 16 vCPUs (AMD EPYC).", "r²SCAN single point in our DFT code (131 atoms): 781 s on 16 vCPUs (Intel Xeon)."]}